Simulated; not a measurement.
{"formula": "La3Mg2In3", "space_group": "Immm", "property": "electric field gradients and quadrupole couplings", "method": {"name": "r²SCAN", "program": "dft", "known_error": "In our tests on 74 crystals, none a known magnet or with a U, 83 quadrupole couplings lay typically 10% from the measured ones, but small ones can be far off, and in four salts with nearly degenerate d orbitals Fe's Mössbauer splittings were mostly 1.6 to 3 times too large."}, "notes": ["The gradients are for atoms at rest. Vzz is the tensor's principal value of largest size. A coupling is the size of eQVzz/h, for the isotope's tabulated quadrupole moment Q (Stone, IAEA, INDC(NDS)-0833, 2021). A site's number counts its element's sites in the structure's order.", "Spin–orbit coupling is left out, which can move the gradients at and beside In. In our tests it moved some heavy elements' by next to nothing, and Bi's in Bi₂Se₃ by over half.", "The gradients are those of the magnetic state, whose order, uneven filling of the orbitals or slight distortion can give a site a gradient or an asymmetry that the structure's symmetry forbids. Where it makes a site's atoms differ, the largest is given. An NQR line leaves out the hyperfine field of that order, which would split it."], "caution": "Some of these results are doubtful; see the notes after them.", "values": {"sites": {"La1": {"Vzz_1e21_V_per_m2": -6.93, "asymmetry": 0.54, "isotope": "139La", "quadrupole_coupling_size_MHz": 34.5, "highest_NQR_line_MHz": 7.17}, "La2": {"Vzz_1e21_V_per_m2": -9.12, "asymmetry": 0.84, "isotope": "139La", "quadrupole_coupling_size_MHz": 45.4, "highest_NQR_line_MHz": 9.0}, "Mg": {"Vzz_1e21_V_per_m2": -0.26, "asymmetry": 0.07, "isotope": "25Mg", "quadrupole_coupling_size_MHz": 1.25, "highest_NQR_line_MHz": 0.374}, "In1": {"Vzz_1e21_V_per_m2": -18.5, "asymmetry": 0.1, "Vzz_axis": "along a", "isotope": "115In", "quadrupole_coupling_size_MHz": 345, "highest_NQR_line_MHz": 57.4}, "In2": {"Vzz_1e21_V_per_m2": -9.13, "asymmetry": 0.75, "Vzz_axis": "along a", "isotope": "115In", "quadrupole_coupling_size_MHz": 170, "highest_NQR_line_MHz": 27.1}}}, "structure": {"cell": {"a": 4.716, "b": 5.093, "c": 18.727}, "sites": [["La", "2a", 0, 0, 0], ["La", "4j", 0.5, 0, 0.3685], ["Mg", "4i", 0, 0, 0.2448], ["In", "2c", 0.5, 0.5, 0], ["In", "4j", 0.5, 0, 0.1451]], "relaxed_in": "r²SCAN", "starting_structure": "a calculated one from the Alexandria database"}, "ground_state": {"method": "r²SCAN", "program": "dft", "energy_above_hull_meV_per_atom": 116, "magnetic_order": "antiferromagnetic"}, "notes_on_the_results": {"notes": ["By Löwdin's projections, In1's p orbital along the axis of Vzz holds 0.84 electrons, and the two across it 0.63 each on average; In2's p orbital along the axis of Vzz holds 0.97 electrons, and the two across it 0.88 each on average. These counts move charge from anions to cations, so they compare only between sites with like neighbours, and to about 0.03 electron. In our tests such counts followed large changes of a gradient, but not always those of about 10%.", "At La1, La2 and Mg, a coarser mesh of k-points may change the gradient by up to a quarter, or by 0.04 × 10²¹ V/m² where it is small.", "Where the asymmetry is near 1, Vzz's sign and axis say little.", "The remaining notes are on the crystal's structure and ground state.", "DFT often gives a metal weak moments that the real one lacks, so this one's may not be real."]}, "run_times": {"this_property": ["r²SCAN single point with electric field gradients, 2 runs (16 atoms, spin-polarised): 67 s (196 k-points) and 94 s (462 k-points) on 16 vCPUs (Intel Xeon).", "r²SCAN single point (16 atoms, 196 k-points, spin-polarised): 87 s on 16 vCPUs (Intel Xeon).", "Together these used 66 vCPU-minutes."]}}